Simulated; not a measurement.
{"formula": "Pd6Au5Al", "space_group": "Cmmm", "property": "orbital make-up of the electronic states", "method": {"name": "r²SCAN, with Löwdin's projections of the states", "program": "our DFT code", "known_error": "In our tests on 61 crystals, our DFT code and VASP agreed within 0.05 eV on a centre and 1 point on a share nine times in ten, but another choice of orbitals often changes a share by 10 to 60% of itself, and typically moves a centre by 0.1 eV, or by 0.3 for an early metal's d and 0.7 for a metal's p."}, "notes": ["Our DFT code projects the states on free atoms' orbitals, made orthogonal by Löwdin's method, and our own script averages over energy, so counts and shares are approximate.", "A shell's centre is the mean energy of the middle 80% of its filled states, over all its element's atoms, and its marks are the means around their 10% and 90% points. Its count includes its share of the bonds, so a formally empty shell has one too.", "Energies are from the Fermi level, and states are counted down to −12 eV, or −17 for Al 3p. A shell may have gaps between its marks, so its centre is a mean and needn't be a level. Weight in a distant band can pull a mark far out, and the centre too.", "Densities of states are of both spins, and are converged to about 5%, except beside narrow peaks and in dips. Those at the Fermi level are averaged over about 0.1 eV, so beside a steep edge they take in its tail.", "The rest of the states lies in shells that aren't named, such as most elements' outer s, or in no orbital, as between the atoms. Most metals' empty p shells aren't projected on, so their neighbours' counts and shares take in part of that weight.", "These states are calculated without spin–orbit coupling, which would split Au 5d."], "values": {"filled_shells": {"Pd 4d": {"electrons_per_atom": 9.4, "centre_eV": -2.38, "lower_mark_eV": -5.0, "upper_mark_eV": -0.8}, "Au 5d": {"electrons_per_atom": 9.7, "centre_eV": -3.94, "lower_mark_eV": -5.6, "upper_mark_eV": -1.4}, "Al 3p": {"electrons_per_atom": 2.0, "centre_eV": -4.04, "lower_mark_eV": -6.4, "upper_mark_eV": -1.2}}, "states_at_the_fermi_level_per_eV_per_atom": 0.27, "mean_states_per_eV_per_atom_in_ranges_from_the_fermi_level": {"−1.5 to 0 eV": 1.34, "−0.3 to 0 eV": 0.36, "0 to 0.3 eV": 0.25, "0 to 1.5 eV": 0.27}, "shares_at_the_fermi_level_percent": {"Pd 4d": 41, "Au 5d": 17, "Al 3p": 7, "the rest": 34}, "states_at_the_fermi_level_per_eV_per_atom_of_its_element": {"Pd 4d": 0.23, "Au 5d": 0.12, "Al 3p": 0.24}}, "structure": {"cell": {"a": 4.275, "b": 12.808, "c": 6.98}, "sites": [["Pd", "4k", 0, 0, 0.2722], ["Pd", "8n", 0, 0.3418, 0.258], ["Au", "2b", 0.5, 0, 0], ["Au", "4i", 0, 0.1669, 0], ["Au", "4j", 0, 0.1722, 0.5], ["Al", "2c", 0.5, 0, 0.5]], "relaxed_in": "r²SCAN", "starting_structure": "a guess, made by putting other elements into a known structure and scaling its cell"}, "ground_state": {"method": "r²SCAN", "program": "our DFT code", "energy_above_hull_meV_per_atom": 7, "magnetic_order": "none"}, "notes_on_the_results": {"notes": ["Within 1.5 eV of the Fermi level the density of states, per eV and atom and averaged over about 0.1 eV, is highest (2.43) at the lower end of that range. Within 1.5 eV of the Fermi level it is lowest (0.22) at +0.55 eV.", "The remaining notes are on the crystal's structure and ground state.", "Another structure of this formula, one from Alexandria in space group Immm, lies 7 meV per atom below the crystal."]}, "run_times": {"this_property": ["Our DFT code, r²SCAN single point with density of states (12 atoms, 405 k-points, 2,560-point k-mesh for the density of states): 57 s on 16 vCPUs (Intel Xeon)."]}}